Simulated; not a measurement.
{"formula": "Sc4HfPd5", "space_group": "P4/mmm", "property": "relaxed structure and formation energy", "method": {"name": "r²SCAN", "program": "dft", "known_error": "On alloys and other crystals with few anions or none in our tests, it missed measured formation enthalpies by 0.05 eV per atom and volumes by 1.5% on average. Its competing phases and elements may have used any of our builds. Put on one zero, their energies agreed within 0.13 meV per atom in nine of ten, but about one magnetic run in fifty ended in another state."}, "notes": ["A learned potential took the relaxation's first steps, and DFT finished it. No distortion of lower symmetry was looked for, except any that an order of spins or orbitals brings, so the crystal may be unstable against one.", "The values with spin–orbit coupling rest on a further run, with no atom moved. All the others leave it out.", "The hull is built from a list of measured and predicted phases of these elements, in the same method. Most of those were relaxed by a learned potential and then loosely by DFT, which in a few left the potential's cell as it was.", "In our tests the cohesive energies of 22 transition metals missed by 0.4 eV per atom on average, and a compound carries its elements' errors in proportion.", "The states at the Fermi level are averaged over about 0.1 eV.", "A label such as Sc1 counts that element's sites, in the structure's order.", "The formation energy is relative to hcp Sc (ferromagnetic in r²SCAN, unlike the real metal; the moments lower that metal by about 40 meV per Sc atom), hcp Hf and fcc Pd (ferromagnetic in r²SCAN, unlike the real metal; the moments lower that metal by about 10 meV per Pd atom).", "Our list of phases has no other structure of this formula, so none was compared."], "structure": {"cell": {"a": 3.304, "c": 16.496}, "sites": [["Sc", "2g", 0, 0, 0.2021], ["Sc", "2g", 0, 0, 0.4005], ["Hf", "1a", 0, 0, 0], ["Pd", "1d", 0.5, 0.5, 0.5], ["Pd", "2h", 0.5, 0.5, 0.0956], ["Pd", "2h", 0.5, 0.5, 0.3006]], "relaxed_in": "r²SCAN", "before_relaxation": {"source": "a calculated one from the Alexandria database", "space_group": "P4/mmm", "cell": {"a": 3.276, "c": 16.987}, "sites": [["Sc", "2g", 0, 0, 0.2011], ["Sc", "2g", 0, 0, 0.4003], ["Hf", "1a", 0, 0, 0], ["Pd", "1d", 0.5, 0.5, 0.5], ["Pd", "2h", 0.5, 0.5, 0.0978], ["Pd", "2h", 0.5, 0.5, 0.3012]]}}, "values": {"formation_energy_eV_per_atom": -0.844, "energy_above_hull_meV_per_atom": 19, "cohesive_energy_eV_per_atom": 5.14, "band_gap_eV": 0.0, "states_at_fermi_level_per_eV_per_atom": 0.72, "unenhanced_sommerfeld_coefficient_mJ_per_K2_per_mol_of_atoms": 1.7, "density_g_per_cm3": 8.21, "volume_Å3_per_atom": 18.0, "magnetic_order": "none", "formation_energy_with_spin_orbit_eV_per_atom": -0.843, "band_gap_with_spin_orbit_eV": 0.0, "states_at_fermi_level_with_spin_orbit_per_eV_per_atom": 0.72, "dimensions_of_bonding": 3, "is_polar": false, "nearest_neighbours_Å": {"Hf–Pd": 2.82, "Sc–Pd": 2.85}, "neighbours": {"Sc1": "8 Pd (4 at 2.85 and 4 at 2.92 Å), 5 Sc (1 at 3.27 and 4 at 3.30 Å) and 1 Hf at 3.33 Å", "Sc2": "8 Pd at 2.86 Å and 6 Sc (1 at 3.27, 1 at 3.28 and 4 at 3.30 Å)", "Hf": "8 Pd at 2.82 Å, 4 Hf at 3.30 Å and 2 Sc at 3.33 Å", "Pd1": "8 Sc at 2.86 Å and 6 Pd (2 at 3.29 and 4 at 3.30 Å)", "Pd2": "4 Hf at 2.82 Å, 4 Sc at 2.92 Å and 6 Pd (1 at 3.16, 4 at 3.30 and 1 at 3.38 Å)", "Pd3": "8 Sc (4 at 2.85 and 4 at 2.86 Å) and 6 Pd (1 at 3.29, 4 at 3.30 and 1 at 3.38 Å)"}, "lowest_mixture_of_other_formulas": [{"formula": "ScPd", "space_group": "Pm-3m", "share_of_atoms": 0.8, "formation_energy_eV_per_atom": -0.908, "structure_is_from": "the Materials Project"}, {"formula": "HfPd", "space_group": "Cmcm", "share_of_atoms": 0.2, "formation_energy_eV_per_atom": -0.684, "structure_is_by_analogy": true}], "energy_above_that_mixture_meV_per_atom": 19}, "notes_on_the_results": {"notes": ["No lower state came from starting with parallel spins."]}, "run_times": {"relaxation_and_ground_state": ["The learned potential PET-MAD, first guess at the structure, which DFT may not use (10 atoms): 11 s on 4 vCPUs (AMD EPYC).", "r²SCAN single point, 5 runs (10 atoms): from 15 s (256 k-points, light settings) to 24 s (256 k-points, spin-polarised, light settings) on 4 vCPUs (AMD EPYC), summing to 97 s.", "r²SCAN relaxation, 2 runs (10 atoms, 4 steps): 7 s (256 k-points) and 14 s (484 k-points) on 16 vCPUs (AMD EPYC).", "r²SCAN single point with band energies (10 atoms, 288 k-points, bands at 141 k-points): 12 s on 16 vCPUs (AMD EPYC).", "r²SCAN single point with density of states (10 atoms, 98 k-points, 784-point k-mesh for the density of states): 22 s on 4 vCPUs (AMD EPYC).", "r²SCAN+SOC single point with density of states (10 atoms, 98 k-points, 784-point k-mesh for the density of states): 27 s on 16 vCPUs (AMD EPYC).", "Together these used 25 vCPU-minutes."]}}